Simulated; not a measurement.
{"formula": "Ti4VIr5", "space_group": "Pmmm", "property": "electric field gradients and quadrupole couplings", "method": {"name": "r²SCAN", "program": "dft", "known_error": "These runs use the DFT code's usual PAW data, as the ground state did."}, "notes": ["The gradients are for atoms at rest. Vzz is the tensor's principal value of largest size. A coupling is the size of eQVzz/h, for the isotope's tabulated quadrupole moment Q (Stone, IAEA, INDC(NDS)-0833, 2021). A site's number counts its element's sites in the structure's order.", "Spin–orbit coupling is left out, which can move the gradients at and beside Ir. In our tests it moved some heavy elements' by next to nothing, and Bi's in Bi₂Se₃ by over half.", "The gradients are those of the magnetic state, whose order, uneven filling of the orbitals or slight distortion can give a site a gradient or an asymmetry that the structure's symmetry forbids. Where it makes a site's atoms differ, the largest is given. An NQR line leaves out the hyperfine field of that order, which would split it.", "The remaining notes are on the crystal's structure and ground state.", "r²SCAN can give a metal moments that are too large, or that the real one lacks, and can choose the wrong order."], "caution": "Some of these results are doubtful; see the notes after them.", "values": {"sites": {"Ti1": {"Vzz_1e21_V_per_m2": 0.55, "asymmetry": 0.01, "isotope": "49Ti", "quadrupole_coupling_size_MHz": 3.31, "highest_NQR_line_MHz": 0.71}, "Ti2": {"Vzz_1e21_V_per_m2": 0.6, "asymmetry": 0.56, "isotope": "49Ti", "quadrupole_coupling_size_MHz": 3.61, "highest_NQR_line_MHz": 0.748}, "V": {"Vzz_1e21_V_per_m2": -1.18, "asymmetry": 0.94, "isotope": "51V", "quadrupole_coupling_size_MHz": 1.48, "highest_NQR_line_MHz": 0.288}, "Ir1": {"Vzz_1e21_V_per_m2": 11.4, "asymmetry": 0.89, "Vzz_axis": "along c", "isotope": "191Ir", "quadrupole_coupling_size_MHz": 225, "highest_NQR_line_MHz": 126}, "Ir2": {"Vzz_1e21_V_per_m2": -5.17, "asymmetry": 0.96, "Vzz_axis": "along a (towards a neighbouring Ir)", "isotope": "191Ir", "quadrupole_coupling_size_MHz": 102, "highest_NQR_line_MHz": 58.3}, "Ir3": {"Vzz_1e21_V_per_m2": -14.7, "asymmetry": 0.61, "Vzz_axis": "along c (towards a neighbouring Ir)", "isotope": "191Ir", "quadrupole_coupling_size_MHz": 289, "highest_NQR_line_MHz": 153}, "Ir4": {"Vzz_1e21_V_per_m2": -5.03, "asymmetry": 0.43, "Vzz_axis": "along a (towards a neighbouring Ir)", "isotope": "191Ir", "quadrupole_coupling_size_MHz": 99.2, "highest_NQR_line_MHz": 51.1}, "Ir5": {"Vzz_1e21_V_per_m2": -7.39, "asymmetry": 0.37, "Vzz_axis": "along c", "isotope": "191Ir", "quadrupole_coupling_size_MHz": 146, "highest_NQR_line_MHz": 74.5}, "Ir6": {"Vzz_1e21_V_per_m2": -5.46, "asymmetry": 0.61, "Vzz_axis": "along a (towards a neighbouring Ir)", "isotope": "191Ir", "quadrupole_coupling_size_MHz": 108, "highest_NQR_line_MHz": 57.2}}}, "structure": {"cell": {"a": 2.901, "b": 5.902, "c": 17.072}, "sites": [["Ti", "4u", 0, 0.2284, 0.1975], ["Ti", "4u", 0, 0.2603, 0.3985], ["V", "2m", 0, 0.2849, 0], ["Ir", "1d", 0.5, 0, 0.5], ["Ir", "1h", 0.5, 0.5, 0.5], ["Ir", "2s", 0.5, 0, 0.0846], ["Ir", "2s", 0.5, 0, 0.3083], ["Ir", "2t", 0.5, 0.5, 0.1084], ["Ir", "2t", 0.5, 0.5, 0.2902]], "relaxed_in": "r²SCAN", "starting_structure": "a calculated one from the Alexandria database"}, "ground_state": {"method": "r²SCAN", "program": "dft", "energy_above_hull_meV_per_atom": 46, "magnetic_order": "ferromagnetic", "kind_of_order_is_decided_in_this_method": false}, "notes_on_the_results": {"notes": ["At Ir2, a coarser mesh of k-points changes the gradient by 5%.", "By Löwdin's projections in the DFT code, Ir1's d orbitals hold 7.98 electrons, and dxy + dx²−y² − (dxz + dyz)/2 − dz² is +0.01, with z along the axis of Vzz; Ir3's d orbitals hold 7.96 electrons, and dxy + dx²−y² − (dxz + dyz)/2 − dz² is −0.09, with z along the axis of Vzz; Ir5's d orbitals hold 7.96 electrons, and dxy + dx²−y² − (dxz + dyz)/2 − dz² is −0.05, with z along the axis of Vzz. These counts move charge from anions to cations, so they compare only between sites with like neighbours, and to about 0.03 electron. A positive imbalance makes Vzz more positive, but uneven p orbitals, which aren't counted, often outweigh it.", "The gradient at Ir1, Ir2, Ir3, Ir4, Ir5 and Ir6 is less sure than the known error says.", "At Ti1, Ti2 and V, a coarser mesh of k-points may change the gradient by up to a quarter, or by 0.04 × 10²¹ V/m² where it is small.", "Where the asymmetry is near 1, Vzz's sign and axis say little.", "The remaining notes are on the crystal's structure and ground state.", "The crystal's relaxation began in space group P4/mmm with 10 atoms in the primitive cell, and didn't keep that symmetry.", "The magnetic order is undecided, since the lowest states are too close to rank with confidence."]}, "run_times": {"this_property": ["r²SCAN single point with electric field gradients (40 atoms, 216 k-points, spin-polarised): 5.0 min on 16 vCPUs (Intel Xeon).", "r²SCAN single point with electric field gradients on a coarser k-mesh as a check (40 atoms, 96 k-points, spin-polarised): 4.4 min on 16 vCPUs (Intel Xeon).", "r²SCAN single point (40 atoms, 144 k-points, spin-polarised): 7.0 min on 16 vCPUs (Intel Xeon).", "Together these used 4.4 vCPU-hours."]}}